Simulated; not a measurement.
{"material": "amorphous Ge₃₀Te₇₀", "family": "selector and phase-change alloys", "design": {"base": "Te", "second": "Ge", "second_percent": 30, "third": null, "third_percent": 0, "fourth": null, "fourth_percent": 0}, "nominal_atomic_percent": {"Ge": 30.0, "Te": 70.0}, "method": "One cell of this glass, which learned potentials quenched from the melt and DFT then relaxed. One cell's values scatter about the glass's. The melts were cooled under a load, which was chosen to bring six trial glasses near their measured densities. So fast a quench leaves more disorder than a real glass has, and the composition may really crystallise or unmix. VASP then calculated the cells in r²SCAN+rVV10 at one k-point, without spin. A cell counts as relaxed if no force is over 0.15 eV/Å. A learned potential proposes how the ions follow a strain or a field, and directions in which it slides are pinned. That can leave one cell's modulus a fifth too high. The moduli are Voigt's averages, an upper bound. Neighbours are counted within 0.4 Å of the sum of their covalent radii but not across four-membered rings, and their means are over the atoms. The mean bond length averages each kind of bond's median. The formation energy is from the elements' crystals and molecules, whose runs had their own cutoff and k-meshes, with no correction. The electrons' responses are plain r²SCAN's. The spectrum is of independent electrons on a finer mesh, with the empty bands raised by HSE06's shift. Tauc's line is fitted where α is 100,000 to 400,000 per cm. The index is at 1550 nm, from that spectrum alone. The index leaves out the defects' absorption, below the Tauc gap or under 0.25 eV in r²SCAN. A nearly gapless cell's index can be a fifth from the others'.", "check_against_measurements": {"summary": "Against measurements on chalcogenide films and glasses, this method's mean error, and its root-mean-square error in a change, were: density 3% low and 4% (32 cases, and 1 with no value); Young's modulus 14% low and 20% (32 cases); index 7% high and 11% (18 cases); dielectric constant κ 4% high and 24% (8 cases, and 2 with no value); Tauc gap 22% low and 29% (27 cases). Over amorphous materials of all sorts, they were 1% high and 2% for 50 bond lengths, and 1% high and 13% for 53 coordination numbers. Between like materials the Tauc gap did no better than predicting no change. There were too few cases to judge dielectric constant κ. No formation energy or thermal conductivity was compared.", "properties": {"density": {"bar": "met", "least_change_taken_as_resolved": "10%"}, "Young's modulus": {"bar": "missed, with an error in a change of 20%, against a bar of 13% and 44% for predicting no change", "least_change_taken_as_resolved": "22%"}, "refractive index": {"bar": "missed, with an error in a change of 11%, against a bar of 3.5% and 22% for predicting no change", "least_change_taken_as_resolved": "13%"}, "mean bond length": {"bar": "missed, with an error in a change of 2.7% among films, against a bar of 2% and 22% for predicting no change", "least_change_taken_as_resolved": "4%"}, "mean coordination number": {"bar": "missed, with an error in a change of 13% (15% among films), against a bar of 10% and 69% for predicting no change", "least_change_taken_as_resolved": "17%"}}, "failed": {"Tauc gap, between like materials": "an error in a change of 29%, against a bar of 9% and 24% for predicting no change"}}, "atoms_in_the_cell": {"Ge": 30, "Te": 70}, "density_g_per_cm3": 5.508, "youngs_modulus_gpa": 23.94, "mean_coordination": 2.62, "mean_bond_length_angstrom": 2.692, "formation_energy_ev_per_atom": 0.062, "refractive_index": 4.616, "tauc_gap_ev": 0.438, "bulk_modulus_gpa": 18.084, "shear_modulus_gpa": 9.356, "hse06_gap_between_levels_at_gamma_ev": 0.31, "failures": ["It gave no response to a field. Its gap in r²SCAN is under 0.25 eV, which is too narrow for a finite field."], "structure_from_the_learned_potential": {"cubic_cell_side_angstrom": 14.87, "positions_angstrom": {"Ge": [[8.688, 8.051, 6.757], [6.17, 8.08, 6.621], [6.225, 2.404, 3.824], [2.994, 14.031, 13.118], [8.3, 2.161, 11.584], [2.022, 3.806, 11.68], [3.685, 13.377, 8.751], [4.634, 6.549, 13.652], [4.229, 14.511, 1.857], [10.289, 7.686, 11.847], [9.482, 10.848, 4.712], [3.956, 10.398, 0.464], [10.395, 2.422, 3.31], [10.713, 5.09, 0.046], [13.885, 4.58, 13.417], [7.668, 12.749, 1.444], [10.575, 11.008, 13.574], [1.704, 12.444, 11.643], [13.714, 4.47, 2.619], [3.202, 6.902, 10.37], [2.271, 6.248, 14.294], [7.2, 11.621, 5.37], [14.703, 4.343, 5.776], [1.321, 12.6, 1.168], [13.595, 3.201, 9.112], [7.214, 9.541, 13.932], [2.746, 9.69, 7.552], [7.309, 1.84, 14.852], [12.01, 12.345, 9.868], [11.24, 0.252, 7.774]], "Te": [[13.373, 5.824, 9.453], [11.213, 2.845, 8.031], [8.259, 8.43, 10.356], [2.601, 4.751, 8.871], [4.895, 9.024, 12.79], [10.193, 12.254, 2.596], [6.208, 6.173, 0.782], [13.365, 10.163, 0.85], [11.311, 11.643, 6.332], [8.109, 3.95, 13.493], [10.786, 1.328, 11.476], [6.958, 0.274, 12.782], [5.709, 14.621, 7.665], [3.755, 1.183, 11.537], [10.572, 9.786, 1.114], [3.909, 2.675, 5.264], [7.201, 2.692, 9.308], [5.117, 5.708, 6.402], [11.406, 13.437, 13.881], [12.282, 4.718, 4.819], [14.475, 2.378, 11.418], [0.589, 6.268, 7.451], [4.309, 11.936, 10.794], [5.04, 12.927, 14.383], [1.057, 9.151, 9.482], [13.932, 12.632, 2.47], [7.752, 5.479, 9.611], [13.175, 6.251, 0.812], [1.403, 10.882, 14.053], [8.898, 7.482, 14.069], [4.997, 8.95, 8.766], [5.064, 2.401, 1.173], [13.226, 8.745, 3.869], [0.224, 0.224, 4.089], [9.784, 14.205, 9.838], [9.705, 9.944, 8.34], [2.478, 12.156, 6.809], [4.237, 6.402, 2.723], [1.557, 3.771, 14.698], [0.856, 6.642, 12.164], [8.213, 11.564, 12.686], [6.838, 10.02, 1.585], [6.674, 13.664, 3.832], [13.399, 1.979, 1.771], [12.118, 9.515, 12.075], [3.165, 11.901, 2.854], [6.764, 5.104, 4.208], [9.594, 4.849, 2.483], [13.414, 13.233, 12.014], [13.49, 13.919, 8.159], [0.629, 10.326, 4.151], [2.293, 8.343, 5.308], [2.965, 0.118, 4.542], [12.882, 7.881, 6.549], [11.922, 2.722, 14.419], [8.821, 2.298, 5.599], [1.888, 0.17, 9.721], [0.309, 2.281, 7.223], [1.788, 0.2, 0.425], [5.468, 9.778, 4.775], [5.006, 5.14, 11.546], [11.381, 5.309, 11.663], [9.134, 0.768, 1.466], [9.919, 14.589, 5.6], [9.532, 5.731, 7.453], [9.451, 8.281, 4.289], [1.255, 4.364, 3.606], [7.255, 12.337, 7.907], [2.169, 7.89, 1.416], [13.809, 10.119, 7.923]]}}, "structure_relaxed_by_dft": {"cubic_cell_side_angstrom": 14.962, "positions_angstrom": {"Ge": [[8.774, 8.098, 6.834], [6.259, 8.045, 6.653], [6.229, 2.367, 3.894], [3.015, 14.067, 13.124], [8.284, 2.225, 11.609], [2.063, 3.789, 11.666], [3.698, 13.468, 8.764], [4.581, 6.712, 13.755], [4.246, 14.459, 1.91], [10.408, 7.707, 11.995], [9.51, 10.97, 4.7], [4.0, 10.523, 0.421], [10.55, 2.465, 3.361], [10.786, 5.171, 0.009], [14.086, 4.503, 13.516], [7.645, 12.805, 1.347], [10.751, 11.077, 13.63], [1.714, 12.447, 11.639], [13.808, 4.555, 2.645], [3.214, 6.906, 10.391], [2.204, 6.348, 14.345], [7.191, 11.675, 5.368], [14.754, 4.378, 5.855], [1.282, 12.684, 1.126], [13.537, 3.046, 9.174], [7.318, 9.609, 13.93], [2.755, 9.734, 7.633], [7.402, 1.894, 0.017], [12.045, 12.416, 9.916], [11.211, 0.198, 7.796]], "Te": [[13.51, 5.746, 9.54], [11.138, 2.787, 7.796], [8.427, 8.608, 10.503], [2.618, 4.751, 8.899], [4.877, 9.18, 12.857], [10.18, 12.393, 2.493], [6.172, 6.33, 0.799], [13.44, 10.157, 1.161], [11.406, 11.773, 6.258], [8.18, 4.0, 13.553], [10.742, 1.322, 11.472], [6.932, 0.363, 12.88], [5.773, 14.712, 7.784], [3.889, 1.093, 11.556], [10.623, 9.901, 1.138], [3.882, 2.593, 5.333], [7.127, 2.854, 9.366], [5.19, 5.694, 6.458], [11.709, 13.432, 14.029], [12.325, 4.801, 4.837], [14.591, 2.398, 11.568], [0.555, 6.339, 7.543], [4.325, 11.932, 10.738], [5.066, 12.955, 14.43], [1.054, 9.271, 9.587], [14.054, 12.765, 2.566], [7.778, 5.592, 9.688], [13.25, 6.285, 0.754], [1.436, 10.963, 14.067], [9.042, 7.536, 14.261], [4.983, 8.844, 8.798], [5.172, 2.42, 1.271], [13.264, 8.815, 4.061], [0.116, 0.34, 4.013], [9.75, 14.262, 9.881], [9.779, 10.027, 8.399], [2.483, 12.195, 6.838], [4.133, 6.301, 2.689], [1.631, 3.837, 14.8], [0.782, 6.491, 12.117], [8.381, 11.783, 12.893], [6.935, 10.093, 1.512], [6.621, 13.67, 3.777], [13.548, 2.049, 1.721], [12.322, 9.482, 12.275], [3.128, 11.988, 2.844], [6.746, 5.086, 4.177], [9.689, 4.887, 2.501], [13.5, 13.505, 11.941], [13.499, 14.047, 8.219], [0.663, 10.324, 4.208], [2.293, 8.346, 5.423], [2.855, 0.097, 4.625], [12.972, 8.017, 6.774], [12.022, 2.782, 14.445], [8.944, 2.269, 5.611], [1.924, 0.187, 9.76], [0.372, 2.333, 7.332], [1.846, 0.166, 0.361], [5.52, 9.758, 4.797], [5.0, 5.269, 11.662], [11.491, 5.305, 11.844], [9.304, 0.835, 1.438], [9.967, 14.519, 5.606], [9.763, 5.876, 7.719], [9.587, 8.377, 4.356], [1.246, 4.424, 3.68], [7.292, 12.407, 7.929], [2.109, 7.901, 1.457], [13.966, 10.327, 8.039]]}}, "run_times": ["melt and quench on a learned NEP in LAMMPS, and an anneal on PET-MAD-S 1.6, 6 runs (100 atoms): 1,001 to 1,338 s each on 4 vCPUs (AMD EPYC).", "r²SCAN+rVV10 relaxation in VASP, 6 runs (100 atoms): 772 to 3,093 s each on 16 vCPUs (AMD EPYC, Intel Xeon).", "r²SCAN response to a field in VASP, with no result, 3 runs: 117 to 7,318 s each on 16 vCPUs (AMD EPYC, Intel Xeon).", "r²SCAN+rVV10 elastic constants in VASP, 6 runs (100 atoms): 783 to 1,484 s each on 16 vCPUs (AMD EPYC, Intel Xeon).", "HSE06 levels in VASP, 4 runs (100 atoms): 168 to 351 s each on 16 vCPUs (AMD EPYC, Intel Xeon).", "r²SCAN optical spectrum in VASP, 4 runs (100 atoms): 658 to 923 s each on 16 vCPUs (AMD EPYC).", "r²SCAN response to a field in VASP (100 atoms): 2,633 s on 16 vCPUs (AMD EPYC).", "r²SCAN+rVV10 force constants in VASP (100 atoms): 912 s on 16 vCPUs (AMD EPYC)."]}